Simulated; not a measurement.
{"formula": "Cu2GeTe3", "space_group": "Imm2", "property": "shifts of the vibrations at Γ with pressure", "method": {"name": "harmonic modes at Γ, from force constants by displacements in r²SCAN+rVV10, in cells with 2% less and more volume, with the shape and atoms relaxed", "program": "The DFT code, with our own scripts for the modes and their slopes", "known_error": "In our only test on a metal, Sb, the slope was nearly twice the measured one, while in 14 insulators without moments, half of 62 measured slopes, all under 10 cm⁻¹ per GPa, were met within 0.4."}, "notes": ["A Grüneisen parameter is −d ln ν/d ln V, and a slope is that times the frequency over the bulk modulus, both at zero pressure and 0 K.", "Under 50 cm⁻¹ neither a Grüneisen parameter nor a slope counts as a value, since a small error in the forces can change them much.", "In our tests, two codes' Grüneisen parameters differed by up to 0.15 for lines above 170 cm⁻¹, and mostly by up to 0.4 for those from 90 to 150, and none under 90 was compared. For a line near 90 cm⁻¹ that pressure softens fast, they were −5.9 and −4.4.", "The k-points can move a metal's low modes far: in our tests a denser mesh raised one by half in one metal, and made a large imaginary one real in another.", "The values leave out spin–orbit coupling.", "The remaining notes are on the crystal's structure and ground state.", "r²SCAN+rVV10 puts Cu's and Ag's filled d levels too high, so such a compound's gap is typically 0.6 to 1.1 eV too narrow, and can close."], "caution": "Some of these results are doubtful; see the notes after them.", "structure": {"cell": {"a": 4.272, "b": 12.591, "c": 5.883}, "sites": [["Cu", "4d", 0, 0.3326, 0], ["Ge", "2a", 0, 0, 0.0245], ["Te", "2b", 0, 0.5, 0.2434], ["Te", "4d", 0, 0.1729, 0.2673]], "relaxed_in": "r²SCAN+rVV10", "starting_structure": "a calculated one from the Materials Project"}, "values": {"highest_mode_slope_cm-1_per_GPa": 5.3, "highest_mode_gruneisen_parameter": 1.4, "least_gruneisen_parameter_of_modes_from_50_cm-1": -0.7, "modes": [{"frequency_cm-1": 47, "symmetry": "A2", "allowed_in": "Raman", "gruneisen_parameter": null, "slope_cm-1_per_GPa": null, "kinetic_energy_and_motion": "Te 60%, Cu 40%"}, {"frequency_cm-1": 61, "symmetry": "B1", "allowed_in": "Raman and infrared", "gruneisen_parameter": -0.7, "slope_cm-1_per_GPa": -0.7, "kinetic_energy_and_motion": "Te 63%, Ge 23%"}, {"frequency_cm-1": 80, "symmetry": "B2", "allowed_in": "Raman and infrared", "gruneisen_parameter": 0.1, "slope_cm-1_per_GPa": 0.2, "kinetic_energy_and_motion": "Te 54%, Cu 32%"}, {"frequency_cm-1": 86, "symmetry": "A1", "allowed_in": "Raman and infrared", "gruneisen_parameter": 0.1, "slope_cm-1_per_GPa": 0.2, "kinetic_energy_and_motion": "Te 53%, Cu 36%"}, {"frequency_cm-1": 126, "symmetry": "B2", "allowed_in": "Raman and infrared", "gruneisen_parameter": 1.6, "slope_cm-1_per_GPa": 3.5, "kinetic_energy_and_motion": "Te 79%, Cu 19%"}, {"frequency_cm-1": 132, "symmetry": "A1", "allowed_in": "Raman and infrared", "gruneisen_parameter": 1.4, "slope_cm-1_per_GPa": 3.1, "kinetic_energy_and_motion": "Te 82%"}, {"frequency_cm-1": 151, "symmetry": "A1", "allowed_in": "Raman and infrared", "gruneisen_parameter": 2.4, "slope_cm-1_per_GPa": 6.2, "kinetic_energy_and_motion": "Cu 72%, Te 25%; stretches Cu–Te"}, {"frequency_cm-1": 157, "symmetry": "B2", "allowed_in": "Raman and infrared", "gruneisen_parameter": 2.2, "slope_cm-1_per_GPa": 5.8, "kinetic_energy_and_motion": "Cu 72%, Te 26%; stretches Cu–Te"}, {"frequency_cm-1": 169, "symmetry": "B1", "allowed_in": "Raman and infrared", "gruneisen_parameter": 1.5, "slope_cm-1_per_GPa": 4.4, "kinetic_energy_and_motion": "Ge 64%, Te 36%; stretches Ge–Te"}, {"frequency_cm-1": 173, "symmetry": "B2", "allowed_in": "Raman and infrared", "gruneisen_parameter": 2.5, "slope_cm-1_per_GPa": 7.4, "kinetic_energy_and_motion": "Cu 55%, Te 45%; stretches Cu–Te"}, {"frequency_cm-1": 178, "symmetry": "A1", "allowed_in": "Raman and infrared", "gruneisen_parameter": 2.22, "slope_cm-1_per_GPa": 6.8, "kinetic_energy_and_motion": "Cu 55%, Te 44%; stretches Cu–Te"}, {"frequency_cm-1": 187, "symmetry": "A2", "allowed_in": "Raman", "gruneisen_parameter": 2.52, "slope_cm-1_per_GPa": 8.0, "kinetic_energy_and_motion": "Cu 60%, Te 40%; stretches Cu–Te"}, {"frequency_cm-1": 188, "symmetry": "B1", "allowed_in": "Raman and infrared", "gruneisen_parameter": 2.32, "slope_cm-1_per_GPa": 7.5, "kinetic_energy_and_motion": "Cu 64%, Te 36%; stretches Cu–Te"}, {"frequency_cm-1": 212, "symmetry": "A1", "allowed_in": "Raman and infrared", "gruneisen_parameter": 1.31, "slope_cm-1_per_GPa": 4.7, "kinetic_energy_and_motion": "Ge 69%, Te 31%; stretches Ge–Te"}, {"frequency_cm-1": 224, "symmetry": "B2", "allowed_in": "Raman and infrared", "gruneisen_parameter": 1.4, "slope_cm-1_per_GPa": 5.3, "kinetic_energy_and_motion": "Ge 70%, Te 30%; stretches Ge–Te"}], "bulk_modulus_GPa": 59, "percent_change_of_axes_for_1_percent_of_volume": {"a": 0.31, "b": 0.32, "c": 0.37}}, "ground_state": {"method": "r²SCAN+rVV10", "program": "dft", "energy_above_hull_meV_per_atom": 15, "magnetic_order": "none"}, "notes_on_the_results": {"notes": ["If it's really a metal, free electrons largely hide the infrared lines.", "A separate calculation of its harmonic spectrum, by frozen waves, found no imaginary mode at its own wavevectors."]}, "run_times": {"this_property": ["r²SCAN+rVV10 relaxation in a fixed cell, 8 runs (6 atoms, 560 k-points): from 17 s to 29 s (both of those: 3 steps) on 16 vCPUs (AMD EPYC), summing to 2.8 min.", "r²SCAN+rVV10 finite-difference Γ-point phonons with their ground state, 3 runs (6 atoms, 560 k-points): 4.9 to 5.7 min each on 16 vCPUs (AMD EPYC), summing to 16 min.", "Together these used 4.9 vCPU-hours."]}}